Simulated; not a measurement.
{"formula": "CsCrSn2Br8", "space_group": "P-1", "property": "altermagnetism and spin splitting", "method": {"name": "r²SCAN+U+rVV10 (U = 1 eV on Cr)", "program": "dft", "known_error": "Its classing of a given order agreed with a second analysis for all 137 antiferromagnets in our tests, so it is as sure as the calculated order and structure."}, "notes": ["The values leave out spin–orbit coupling.", "The remaining notes are on the crystal's structure and ground state.", "In our tests on five chlorides and bromides, the gap in r²SCAN with a U was up to 1.5 eV too narrow.", "r²SCAN+U+rVV10 can choose the wrong magnetic order, or give one to a crystal that really has none."], "structure": {"cell": {"a": 7.099, "b": 6.968, "c": 8.379, "alpha": 73, "beta": 89.34, "gamma": 90.56}, "sites": [["Cs", "1a", 0, 0, 0], ["Cr", "1g", 0, 0.5, 0.5], ["Sn", "2i", 0.4495, 0.4952, 0.2602], ["Br", "2i", 0.0463, 0.424, 0.224], ["Br", "2i", 0.2458, 0.7753, 0.406], ["Br", "2i", 0.2481, 0.2473, 0.6238], ["Br", "2i", 0.4643, 0.7752, 0.9528]], "relaxed_in": "r²SCAN+U+rVV10 (U = 1 eV on Cr)", "starting_structure": "a calculated one from the Alexandria database"}, "values": {"is_altermagnet": false, "largest_spin_moment_within_a_sphere_μB": 2.9}, "ground_state": {"method": "r²SCAN+U+rVV10", "program": "dft", "energy_above_hull_meV_per_atom": 22, "magnetic_order": "antiferromagnetic"}, "notes_on_the_results": {"notes": ["In the calculated order, spins are opposed in all of the Cr–Cr pairs at 6.97 Å and in all at 7.10 Å. The real crystal's pattern can be another.", "It isn't an altermagnet, since a translation takes one spin's atoms to the other's, which makes the two spins' bands the same at every k-point. None of the orders that were searched is one."]}}